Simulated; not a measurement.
{"formula": "Hg2Cl5", "space_group": "C2/c", "property": "relaxed structure and formation energy", "method": {"name": "r²SCAN+rVV10", "program": "dft", "known_error": "On crystals of molecules or chains in our tests, it missed measured formation enthalpies by 0.07 eV per atom and volumes by 3% on average. Its competing phases and elements may have used any of our builds. Put on one zero, their energies agreed within 0.13 meV per atom in nine of ten, but about one magnetic run in fifty ended in another state."}, "notes": ["The values with spin–orbit coupling rest on a further run, with no atom moved. All the others leave it out.", "The hull is built from a list of measured and predicted phases of these elements, in the same method. Most of those were relaxed by a learned potential and then loosely by DFT, which in a few left the potential's cell as it was.", "A label such as Cl1 counts that element's sites, in the structure's order.", "The formation energy is relative to solid Hg and Cl₂ molecules.", "Our list of phases has no other structure of this formula, so none was compared."], "caution": "Some of these results are doubtful; see the notes after them.", "structure": {"cell": {"a": 16.458, "b": 11.227, "c": 4.284, "beta": 86.26}, "sites": [["Hg", "8f", 0.142, 0.2396, 0.3408], ["Cl", "4e", 0, 0.4723, 0.25], ["Cl", "8f", 0.0858, 0.1226, 0.9679], ["Cl", "8f", 0.1953, 0.3791, 0.6771]], "relaxed_in": "r²SCAN+rVV10", "before_relaxation": {"source": "a calculated one from the Alexandria database", "space_group": "C2/c", "cell": {"a": 19.121, "b": 12.15, "c": 4.328, "beta": 92.14}, "sites": [["Hg", "8f", 0.148, 0.2429, 0.3444], ["Cl", "4e", 0, 0.4743, 0.25], ["Cl", "8f", 0.0885, 0.1348, 0.9811], ["Cl", "8f", 0.2016, 0.3675, 0.6905]]}}, "values": {"formation_energy_eV_per_atom": -0.685, "energy_above_hull_meV_per_atom": 69, "cohesive_energy_eV_per_atom": 1.83, "band_gap_eV": 0.0, "states_at_fermi_level_per_eV_per_atom": null, "unenhanced_sommerfeld_coefficient_mJ_per_K2_per_mol_of_atoms": null, "density_g_per_cm3": 4.86, "volume_Å3_per_atom": 28.21, "magnetic_order": "none", "formation_energy_with_spin_orbit_eV_per_atom": -0.683, "band_gap_with_spin_orbit_eV": 0.0, "states_at_fermi_level_with_spin_orbit_per_eV_per_atom": null, "dimensions_of_bonding": 1, "is_polar": false, "nearest_neighbours_Å": {"Cl–Cl": 2.23, "Hg–Cl": 2.31}, "neighbours": {"Hg": "4 Cl (2 at 2.31 to 2.34 and 2 at 2.99 to 3.08 Å, the nearest two 173° apart) [HgCl₄, with angles of 81 to 173°; 1 more Cl at 3.31 Å]", "Cl1": "2 Cl at 2.23 Å (148° apart)", "Cl2": "2 Hg at 2.31 and 3.08 Å (104° apart)", "Cl3": "2 Hg at 2.34 and 2.99 Å (93° apart)"}, "shortest_distances_of_other_pairs_Å": {"Hg–Hg": 3.9}, "lowest_mixture_of_other_formulas": [{"formula": "HgCl2", "space_group": "Pnma", "share_of_atoms": 0.857, "formation_energy_eV_per_atom": -0.845, "structure_is_from": "the Materials Project"}, {"formula": "Cl2", "space_group": "Cmce", "share_of_atoms": 0.143, "formation_energy_eV_per_atom": -0.207, "structure_is_from": "the Materials Project"}], "energy_above_that_mixture_meV_per_atom": 69}, "notes_on_the_results": {"notes": ["DFT reaches this structure both by itself and after a learned potential has taken the relaxation's first steps. No distortion of lower symmetry was looked for, except any that an order of spins or orbitals brings, so the crystal may be unstable against one.", "Through its 4 Cl, Hg shares an edge with 1 Hg, and corners with 2 Hg (Hg–Cl–Hg 104°).", "The strongest bonds, judged by their lengths, form chains and separate HgCl₂ groups, and the shortest contact between those is Hg–Cl at 2.99 Å. That joins two of one kind of part, and not parts of different kinds.", "No lower state came from starting with parallel spins. The relaxation ended with a net 0.13 μB in its cell of 14 atoms, which counts as only a trace, so the final run had no spin.", "It has no gap, as the valence and conduction bands overlap, by at least 0.04 eV.", "With spin–orbit coupling it has no gap, as the valence and conduction bands overlap by at least 0.06 eV. Without it there is none, as they overlap by at least 0.04 eV. The two overlaps come from different k-points, so a change in them needn't all be the coupling's.", "Its bands, in r²SCAN+rVV10, touch or overlap only slightly, and that functional can close a real gap.", "No value is given for the states at the Fermi level or the Sommerfeld coefficient, since the k-mesh may be too coarse for them."]}, "run_times": {"relaxation_and_ground_state": ["The learned potential PET-MAD, first guess at the structure, which DFT may not use (14 atoms): 15 s on 4 vCPUs (Intel Xeon).", "r²SCAN+rVV10 single point, 3 runs (14 atoms): from 18 s (63 k-points, light settings) to 40 s (24 k-points, spin-polarised) on 4 vCPUs (Intel Xeon), summing to 95 s.", "r²SCAN+rVV10 single point, 2 runs (14 atoms, 63 k-points, spin-polarised, light settings): 8 to 20 s each on 16 vCPUs (Intel Xeon).", "r²SCAN+rVV10 relaxation, 6 runs (14 atoms): from 9 s (40 k-points, spin-polarised, 2 steps) to 73 s (112 k-points, spin-polarised, 8 steps) on 16 vCPUs (Intel Xeon), summing to 4.0 min.", "r²SCAN+rVV10 single point with band energies, 2 runs (14 atoms, 120 k-points): 6 s (bands at 10 k-points) and 20 s (bands at 152 k-points) on 16 vCPUs.", "r²SCAN+rVV10 single point with density of states (14 atoms, 63 k-points, 504-point k-mesh for the density of states): 17 s on 16 vCPUs (Intel Xeon).", "r²SCAN+rVV10+SOC single point with density of states (14 atoms, 63 k-points, 504-point k-mesh for the density of states): 60 s on 16 vCPUs (Intel Xeon).", "r²SCAN+rVV10+SOC single point with band energies (14 atoms, 63 k-points, bands at 11 k-points): 26 s on 16 vCPUs (Intel Xeon).", "Together these used 1.9 vCPU-hours."]}}